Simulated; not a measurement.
{"formula": "WMoRhPt", "space_group": "Pmmm", "property": "Bader charges", "method": {"name": "r²SCAN, with Bader's analysis of the density", "program": "our DFT code", "known_error": "In our tests on over 100 crystals, our DFT code's and VASP's mean charges of an element differed by 0.01 e in the median, and by about 0.3 e at most, in perchlorates, where our DFT code's match a calculation with all the electrons."}, "notes": ["A Bader charge is not an oxidation state: in a salt it's usually smaller, and in an alloy it also counts how the atoms share the space.", "Our own script averages the atoms' charges, and gives any maximum of the density on a bond between two like atoms of a non-metal or metalloid to those atoms.", "Electrons between the atoms, as in an electride, count as an atom's unless the density has a maximum there.", "The values leave out spin–orbit coupling."], "structure": {"cell": {"a": 3.839, "b": 3.843, "c": 4.03}, "sites": [["W", "1a", 0, 0, 0], ["Mo", "1f", 0.5, 0.5, 0], ["Rh", "1d", 0.5, 0, 0.5], ["Pt", "1g", 0, 0.5, 0.5]], "relaxed_in": "r²SCAN", "starting_structure": "a calculated one from the Alexandria database"}, "values": {"mean_charges_e": {"W": 0.79, "Mo": 0.73, "Rh": -0.49, "Pt": -1.03}, "mean_basin_volumes_Å3": {"W": 13.9, "Mo": 13.1, "Rh": 14.9, "Pt": 17.4}}, "ground_state": {"method": "r²SCAN", "program": "our DFT code", "energy_above_hull_meV_per_atom": 41, "magnetic_order": "none"}, "run_times": {"this_property": ["Our DFT code, r²SCAN single point with Bader charges (4 atoms, 3,456 k-points): 35 s on 4 vCPUs (AMD EPYC)."]}}